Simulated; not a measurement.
{"formula": "Sr3Rh4Si4", "space_group": "Immm", "property": "plasma frequency and Fermi velocity", "method": {"name": "r²SCAN", "program": "The DFT code and BoltzTraP2 26.3.1", "known_error": "In our tests on 28 metals, its plasma frequencies missed the measured ones by 13% in the median and were mostly too high, most of all in the magnets Fe and FeSn, at 1.7 and 2.6 times the measured."}, "notes": ["BoltzTraP2 interpolated the bands from 507 irreducible k-points. The sums over the Fermi surface are at 300 K, without spin–orbit coupling. The plasma frequency is Drude's, unscreened. All electrons are taken to have one mean free path λ, which isn't calculated. Correlations that make electrons heavier are left out."], "caution": "The crystal's structure or ground state is in some doubt; see the notes after the results.", "values": {"plasma_frequency_eV": 3.24, "rms_fermi_velocity_1e5_m_per_s": 5.01, "resistivity_times_mean_free_path_1e-16_ohm_m2": 25.5, "lowest_plasma_frequency_eV": 1.85, "highest_plasma_frequency_eV": 4.34, "resistivity_times_mean_free_path_along_best_axis_1e-16_ohm_m2": 15.5, "resistivity_times_mean_free_path_along_worst_axis_1e-16_ohm_m2": 50.9}, "structure": {"cell": {"a": 4.021, "b": 4.433, "c": 24.55}, "sites": [["Sr", "2a", 0, 0, 0], ["Sr", "4j", 0.5, 0, 0.1443], ["Rh", "4i", 0, 0, 0.2487], ["Rh", "4j", 0.5, 0, 0.3991], ["Si", "4i", 0, 0, 0.4512], ["Si", "4j", 0.5, 0, 0.2987]], "relaxed_in": "r²SCAN", "starting_structure": "a calculated one from the Alexandria database"}, "ground_state": {"method": "r²SCAN", "program": "dft", "energy_above_hull_meV_per_atom": 85, "magnetic_order": "none"}, "notes_on_the_results": {"notes": ["The plasma frequency is 4.34 eV along a, 3.05 along c and 1.85 along b, with a root mean square of 3.24. On their own k-mesh, these sums have 0.32 states per eV and atom at the Fermi level.", "The resistivity times λ is 15.5 × 10⁻¹⁶ Ω m² along a, 29.8 along c and 50.9 along b, with a harmonic mean of 25.5.", "The remaining notes are on the crystal's structure and ground state.", "Another structure of this formula, one from Alexandria in space group I-43m, lies 42 meV per atom below the crystal."]}, "run_times": {"this_property": ["r²SCAN single point with band energies, 5 runs (11 atoms, 200 k-points): from 9 s (bands at 82 k-points) to 28 s (bands at 320 k-points) on 16 vCPUs, summing to 70 s.", "BoltzTraP2, band interpolation and Boltzmann transport, 3 runs (11 atoms, 8 bands): from 4 s (82 irreducible k-points) to 6 s (186 irreducible k-points) on 4 vCPUs (AMD EPYC), summing to 15 s.", "Together these used 20 vCPU-minutes."]}}